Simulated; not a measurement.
{"formula": "Rb2PtF6", "space_group": "P-3m1", "property": "quasiparticle band gap", "method": {"name": "G₀W₀ from r²SCAN, without phonons or spin–orbit coupling, but for the values that name the coupling", "program": "dft", "known_error": "In our tests on nine compounds of Fe, Co, Ni, Ru or Pt without moments, whose gaps are under 3 eV, G₀W₀ from r²SCAN missed the measured gap by 0.25 eV on average, and was usually too wide."}, "notes": ["For the gap with spin–orbit coupling, each band edge is moved as the coupling moves it in r²SCAN.", "Excitons absorb light below this gap: in our calculations on halides by 0.1 eV in a network with a narrow gap, as in PbI₂, and by 0.5 to 2.3 eV where the gap is wide or the complexes are separate, as in NaCl, LiF and Cs₂TiBr₆.", "The DFT code gives the quasiparticle levels, and our own scripts extrapolate them in plane waves and k-points and interpolate them onto a denser mesh of k-points.", "Coordinates of k are in the reciprocal axes of the conventional cell."], "caution": "Some of these results are doubtful; see the notes after them.", "values": {"band_gap_eV": 7.11, "gap_type": "indirect, but nearly direct", "valence_top_at": "H", "conduction_bottom_at": "M", "least_direct_gap_eV": 7.13, "least_direct_gap_at": "M", "numerical_error_eV": 0.07, "quasiparticle_weight_at_valence_top": 0.81, "quasiparticle_weight_at_conduction_bottom": 0.82, "gap_between_the_same_states_in_r²SCAN_eV": 3.24, "gap_between_the_same_states_with_bare_exchange_eV": 14.8, "band_gap_with_spin_orbit_eV": 6.89, "least_direct_gap_with_spin_orbit_eV": 6.91}, "structure": {"cell": {"a": 5.95, "c": 4.769}, "sites": [["Rb", "2d", "1/3", "2/3", 0.2891], ["Pt", "1a", 0, 0, 0], ["F", "6i", 0.1589, 0.8411, 0.7785]], "relaxed_in": "r²SCAN", "starting_structure": "a calculated one from the Materials Project"}, "ground_state": {"method": "r²SCAN", "program": "dft", "energy_above_hull_meV_per_atom": 0, "band_gap_eV": 3.24, "band_gap_with_spin_orbit_eV": 3.02, "magnetic_order": "none"}, "notes_on_the_results": {"notes": ["Other k-points, in another valley or along a flat band, lie so near an edge in energy that whether the gap is direct is too close to tell. Taken at face value, the valence band is 0.01 eV lower at L than at H, and the conduction band is about as high at a point near k = (0.5, 0, 0.22) as at M.", "On 48 k-points, with the screening and the empty bands cut off at 100 eV, G₀W₀'s gap is an unconverged 6.96 eV. Extrapolating the mesh, from 18 and 48 points, changes that by 0.00 eV. Extrapolating the basis, by runs with harder PAW files and cutoffs of up to 260 eV on a coarser mesh, and by a remainder that is fitted to higher cutoffs in small cells, changes it by +0.15 eV. The numerical error is about ±0.07 eV, mostly from the basis.", "G₀W₀ more than doubles r²SCAN's gap, so it depends more than usual on that start. In our tests on 14 such crystals, a start from HSE06 gave 0.1 to 1.3 eV more, with a median of 0.45."]}, "run_times": {"this_property": ["G₀W₀@r²SCAN quasiparticle energies with their ground state, 5 runs (9 atoms): from 9 s (2×2×2 k-mesh, 371 bands, 100 eV screening cutoff) to 29 s (2×2×2 k-mesh, 743 bands, 165 eV screening cutoff) on 4 vCPUs (Intel Xeon), summing to 90 s.", "G₀W₀@r²SCAN quasiparticle energies with their ground state (9 atoms, 2×2×2 k-mesh, 1,431 bands, 260 eV screening cutoff): 18 s on 16 vCPUs (Intel Xeon).", "r²SCAN single point with band energies (9 atoms, 80 k-points, bands at 10 k-points): 5 s on 4 vCPUs (Intel Xeon 6975P-C).", "r²SCAN+SOC single point with band energies (9 atoms, 80 k-points, with a search for the band edges over many further k-points): 5 s on 16 vCPUs (AMD EPYC).", "Together these used 12 vCPU-minutes."]}}